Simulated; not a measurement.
{"formula": "MoS2", "space_group": "P6_3/mmc", "property": "point defect", "of": {"defect": "K on Mo's site"}, "method": {"name": "r²SCAN+rVV10 supercell at one k-point, searched from several starting structures in PBEsol, corrected for its size, and set against HSE06's band edges, with the energies of the states that are stable or nearly so from a larger supercell of 114 atoms", "program": "VASP 6.6.1, with our DFT code for the band edges and the permittivity, and pydefect 0.10.1 for the correction", "known_error": "This sort of defect wasn't checked systematically, but donors' levels deeper than 0.1 eV were 0.4 eV from measured ones on average, and anion vacancies' 0.6 eV; formation energies were 0.5 eV off for Schottky and Frenkel pairs, nearly all in halides, and a like calculation of neutral oxygen vacancies was 0.8 eV off; those tests had no larger supercell."}, "notes": ["Charges from +1 to −3 were calculated, in a supercell of 54 atoms whose images lie 9.5 Å apart. There, at one mean-value k-point, away from Γ, VASP relaxed 24 defect structures with PBEsol, and then, with r²SCAN+rVV10, the best at each charge that the defect held. A relaxation stops, often at its first step in the second functional, once it is predicted to gain under 4 meV more in the first or 8 meV in the second, and that gain is counted. One that runs out of steps may have up to 50 meV left. The size correction (after Kumagai and Oba) uses a static permittivity of 5.8 to 14.8 by axis."], "caution": "Some of these results are doubtful; see the notes after them.", "structure": {"cell": {"a": 3.173, "c": 12.435}, "sites": [["Mo", "2c", "1/3", "2/3", 0.25], ["S", "4f", "1/3", "2/3", 0.6249]], "relaxed_in": "r²SCAN+rVV10", "starting_structure": "a measured one from the Crystallography Open Database"}, "values": {"host_band_gap_eV": 1.47, "stable_charges": [0, -1, -2, -3], "further_charges_may_be_stable": true, "transition_levels": [{"charges": "0/-1", "above_valence_band_eV": 0.39, "below_conduction_band_eV": 1.08}, {"charges": "-1/-2", "above_valence_band_eV": 0.68, "below_conduction_band_eV": 0.8}, {"charges": "-2/-3", "above_valence_band_eV": 1.4, "below_conduction_band_eV": 0.07}], "formation_energy_with_fermi_level_at_valence_band_top_eV": {"0": 7.21, "-1": 7.6, "-2": 8.28, "-3": 9.68}, "formation_energy_with_fermi_level_in_mid_gap_eV": 6.8, "growth_for_these_energies": {"favours_the_defect": "most", "chemical_potentials_from_elements_at_0_K_eV": {"K": -2.29, "Mo": -2.78}, "in_equilibrium_with": ["solid K₂S₅ from the Materials Project", "solid K₂MoS₄ from the Materials Project"]}, "unpaired_electrons": {"0": 1, "-1": null, "-2": 1, "-3": 0}, "capture_of_a_carrier": {"charge_before": -1, "captures": "electron", "zero_phonon_line_eV": 0.8, "relaxation_energy_eV": 0.17, "mean_phonon_energy_meV": 19, "huang_rhys_factor": 8.6, "classical_barrier_to_nonradiative_capture_eV": 0.59, "emission_peak_if_radiative_eV": 0.63, "emission_width_at_300_K_eV": 0.22}}, "ground_state": {"method": "r²SCAN+rVV10", "program": "our DFT code", "energy_above_hull_meV_per_atom": 0, "magnetic_order": "none"}, "notes_on_the_results": {"notes": ["Aligned by the mean electrostatic potential, HSE06's valence-band top lies 0.28 eV below r²SCAN+rVV10's, and its conduction-band bottom 0.18 eV above r²SCAN+rVV10's, whose gap is 1.02 eV with the supercell's settings. Unless it is said below, a deep level stays put while those edges move, so its depth changes by that edge's shift.", "With r²SCAN+rVV10, VASP also relaxed the states that are stable or nearly so in a larger supercell, of 114 atoms whose images lie 13.8 Å apart, and corrected them likewise. That changed their energies by −0.50 eV at +1, −0.61 eV at 0, −0.55 eV at −1, −0.73 eV at −2 and −0.79 eV at −3. The results include those changes, while the structures, the relaxation that follows a capture and any other state's energy are the first cell's. Counting from the valence-band top, the first cell alone gave (0/−1) at 0.32 eV; (−1/−2) at 0.87 eV; (−2/−3) at 1.46 eV. A still larger cell might move (−1/−2) and the formation energy by up to as much again, either way.", "No positive state was found to be stable in the gap (though the crossing (+1/0) lies only 0.17 eV inside the valence band).", "At a charge of −3, it has 6 S at 2.69 Å and 6 Mo at 3.22 to 3.26 Å, where Mo had 6 S at 2.40 Å and 6 Mo at 3.17 Å. At a charge of −2, with one unpaired electron and 73% of the atoms' spin on four Mo, it has 6 S at 2.70 Å and 6 Mo at 3.21 to 3.27 Å, where Mo had 6 S at 2.40 Å and 6 Mo at 3.17 Å. At a charge of −1, it has 6 S at 2.63 to 2.85 Å and 1 Mo at 3.21 Å, where Mo had 6 S at 2.40 Å and 1 Mo at 3.17 Å, and lies 0.5 Å off the site. At a charge of 0, with one unpaired electron and 63% of the atoms' spin on four Mo, it has 6 S at 2.61 to 2.95 Å, where Mo had 6 S at 2.40 Å, and lies 0.7 Å off the site.", "At a charge of −1 the defect can capture an electron from the conduction-band bottom, which frees 0.80 eV. The atoms then move, by 4.3 amu^½ Å in mass-weighted distance, and give 0.17 eV to phonons, so the emission peaks at 0.63 eV. By the forces that set off that motion, the phonons' mean energy is 19 meV, and so the Huang–Rhys factor is 8.6. That makes the band 0.13 eV wide at half its height in the cold, and 0.22 eV at 300 K. The two states' parabolas cross 0.59 eV up, which is the classical barrier to capture without light. Any error in HSE06's gap passes into these energies. Stiff modes rule the phonons' mean energy, so the Huang–Rhys factor is a lower bound. In our tests in GaN, this method's emission peaks were 0.15 to 0.9 eV too low.", "The spin isn't settled, since in the first supercell, with two unpaired electrons the charge of −1 lies only about 0.01 eV higher than with none. That near the conduction-band bottom, and at so high a charge, (−2/−3) may not lie in the gap at all, given the error of the correction for the cell's size. Not every starting structure settled in the search for a distortion that traps a hole at a charge of −3, so a lower state at a charge of −2 may have been missed.", "These numbers aren't settled, and are only for information. With the Fermi level at the valence-band top, the formation energy came out at 7.38 eV at a charge of +1.", "The size correction reaches 1.9 eV in the first supercell, so the energy at a charge of −3 is less sure. The level (−2/−3) lies inside r²SCAN's own conduction band, and would leave the gap if it moved with that edge to HSE06's. No charge more negative than −3 was calculated, though it may reach one, so a level may be missing, and the formation energy too high. This K has five valence electrons fewer than the Mo that it replaces, so the defect could take electrons as far as a charge of −5, and may well have further acceptor levels. Each charge's spin was chosen at a k-point that splits degenerate levels, and in PBEsol unless another came close there, so a higher one may be the true one. This K has no valence electron left to give once the defect's charge is −3, so at −1 the further holes are on the host's atoms. At a charge of +1, 0, −1 and −2 the larger supercell changed the energy by far more than is usual, so the two cells may have relaxed to different structures, and the energies and levels there are less sure. Only the nearest neighbours are listed, so longer bonds may be left out.", "The functionals r²SCAN+rVV10, HSE06 and DD-RSH-CAM agree that this defect can turn negative (an acceptor level), but not on its charges: in r²SCAN+rVV10 it is stable at a charge of 0, −1, −2 and −3; in HSE06 and DD-RSH-CAM at 0, −1 and −2. A level counts here however deep it is, and needn't dope the crystal. Further charges may be stable in r²SCAN+rVV10. Of the levels that can be compared, (0/−1) differs most: r²SCAN+rVV10, HSE06 and DD-RSH-CAM put it 27%, 25% and 27% of the way up their gaps, and differ by 2% of the gap. These results aren't independent: each hybrid starts from r²SCAN+rVV10's structures and spins and tries no other charge, and r²SCAN+rVV10 takes HSE06's band edges.", "Across a series of dopants on Mo's site in this crystal, r²SCAN+rVV10, HSE06 and DD-RSH-CAM agree on the trend of the levels that all three give as values. Among 20 dopants, 224 pairs of those levels have the same charges and lie at least 5% of the gap apart in some functional, and all three put 224 of these pairs in the same order. That leaves out any level that one of them doesn't settle, on which they may agree less. On whether a dopant can turn positive, negative, both or neither anywhere in the gap, they agree for 19 of the 20 whose stable charges all three give.", "The remaining notes are on the crystal's structure and ground state.", "At its size, the gap in r²SCAN+rVV10 is typically 20 to 40% too narrow, by our tests, and can be under half the real one."]}, "run_times": {"this_property": ["Our DFT code, r²SCAN single point, 2 runs (6 atoms): 4 s (98 k-points) and 9 s (432 k-points) on 4 vCPUs (Intel Xeon).", "Our DFT code, r²SCAN single point with band energies, 4 runs (6 atoms): from 7 s (98 k-points, bands at 8 k-points) to 11 s (98 k-points, bands at 79 k-points) on 4 vCPUs (Intel Xeon), summing to 34 s.", "Our DFT code, HSE06 single point with band energies (6 atoms, 243 k-points, bands at 4 k-points): 47 s on 16 vCPUs (Intel Xeon).", "Our DFT code, r²SCAN DFPT Γ-point phonons, permittivity and Born charges with their ground state (6 atoms, 243 k-points, further k-points of its own for the field's response): 12 s on 16 vCPUs (Intel Xeon).", "pydefect, finite-size charge corrections, 31 runs: 2 to 3 s each on 4 vCPUs, summing to 63 s.", "Its runs, timed or not, include those on the perfect crystal, and any on an element, but not those behind its hull of competing phases."]}}